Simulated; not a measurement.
{"formula": "Ni5O4(AsO4)2", "space_group": "C2", "property": "Bader charges", "method": {"name": "r²SCAN+U (U = 2.4 eV on Ni), with Bader's analysis of the density", "program": "our DFT code", "known_error": "In our tests on over 100 crystals, our DFT code's and VASP's mean charges of an element differed by 0.01 e in the median, and by about 0.3 e at most, in perchlorates, where our DFT code's match a calculation with all the electrons."}, "notes": ["Sites are numbered by element in the order of the structure's list, and are given only where an element's atoms differ by 0.05 e or more.", "A Bader charge is not an oxidation state: in a salt it's usually smaller, and in an alloy it also counts how the atoms share the space.", "Our own script averages the atoms' charges, and gives any maximum of the density on a bond between two like atoms of a non-metal or metalloid to those atoms.", "The remaining notes are on the crystal's structure and ground state.", "In our tests on oxides, the gap in r²SCAN with a U missed measured ones by 0.5 eV on average, and was about as often too wide as too narrow.", "r²SCAN+U can choose the wrong magnetic order, or give one to a crystal that really has none.", "With a U, an order of the d orbitals can distort a crystal far more than it really does."], "values": {"mean_charges_e": {"Ni": 1.46, "As": 2.82, "O": -1.08}, "charges_of_unlike_sites_e": {"Ni1": 1.46, "Ni2": 1.49, "Ni3": 1.47, "Ni4": 1.49, "Ni5": 1.4, "O1": -0.87, "O2": -0.89, "O3": -1.17, "O4": -1.19, "O5": -1.19, "O6": -1.17}, "mean_basin_volumes_Å3": {"Ni": 7.9, "As": 7.7, "O": 12.3}}, "structure": {"cell": {"a": 9.328, "b": 8.63, "c": 5.054, "beta": 96.25}, "sites": [["Ni", "2a", 0, 0, 0], ["Ni", "2a", 0, 0.3314, 0], ["Ni", "2a", 0, 0.6637, 0], ["Ni", "2b", 0, 0.4887, 0.5], ["Ni", "2b", 0, 0.8428, 0.5], ["As", "4c", 0.1846, 0.1662, 0.5522], ["O", "4c", 0.0905, 0.4939, 0.8451], ["O", "4c", 0.0928, 0.8314, 0.8615], ["O", "4c", 0.1175, 0.1676, 0.8567], ["O", "4c", 0.1304, 0.009, 0.3735], ["O", "4c", 0.1305, 0.6623, 0.3836], ["O", "4c", 0.1309, 0.3276, 0.3768]], "relaxed_in": "r²SCAN+U (U = 2.4 eV on Ni)", "starting_structure": "a calculated one from the Materials Project"}, "ground_state": {"method": "r²SCAN+U", "program": "our DFT code", "energy_above_hull_meV_per_atom": 96, "magnetic_order": "ferrimagnetic"}, "notes_on_the_results": {"notes": ["The remaining notes are on the crystal's structure and ground state.", "The crystal's relaxation began in space group C2/m with 19 atoms in the primitive cell, and didn't keep that symmetry."]}, "run_times": {"this_property": ["Our DFT code, r²SCAN+U single point with Bader charges (19 atoms, 448 k-points, spin-polarised): 2.5 min on 16 vCPUs (AMD EPYC)."]}}